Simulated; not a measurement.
{"formula": "Cs4USe4", "space_group": "I-42m", "property": "relaxed structure and formation energy", "method": {"name": "r²SCAN+rVV10", "program": "dft", "known_error": "On compounds of Pa to Cm in our tests, with or without rVV10, it missed over 50 measured formation enthalpies by 0.07 to 0.08 eV per atom and 147 volumes by 2.2% on average. Its competing phases and elements may have used any of our builds. Put on one zero, their energies agreed within 0.13 meV per atom in nine of ten, but about one magnetic run in fifty ended in another state."}, "notes": ["A learned potential took the relaxation's first steps, and DFT finished it. No distortion of lower symmetry was looked for, except any that an order of spins or orbitals brings, so the crystal may be unstable against one.", "The values with spin–orbit coupling rest on a further run, with no atom moved and the spins started along c. All the others leave it out. With Pa to Cm we haven't tested the coupling's effect on the formation energy against measurement, and it can differ much between functionals and between programs.", "The hull is built from a list of measured and predicted phases of these elements, in the same method. Most of those were relaxed by a learned potential and then loosely by DFT, which in a few left the potential's cell as it was.", "In our tests the cohesive energies of Th to Cm missed by up to 1 eV per atom.", "The formation energy is relative to bcc Cs, α-U and trigonal Se.", "Our list of phases has no other structure of this formula, so none was compared.", "A partly filled 5f shell has several states in r²SCAN, and a calculation can end in one that is up to 0.1 eV per atom above the lowest, with another gap and another ranking of the magnetic orders.", "The moments on uranium are the spins alone, without the orbital moment, which opposes the spin and is usually as large or larger. The real moments on uranium, and their order, may be quite different, or they may vanish.", "Uranium has no stable isotope, so this crystal is radioactive.", "With spin–orbit coupling a gap in r²SCAN+rVV10 is usually too narrow, so it needn't be nearer the real one than the gap without.", "r²SCAN+rVV10 can choose the wrong magnetic order, or give one to a crystal that really has none."], "caution": "Some of these results are doubtful; see the notes after them.", "structure": {"cell": {"a": 7.346, "c": 14.594}, "sites": [["Cs", "8i", 0.1949, 0.1949, 0.3563], ["U", "2a", 0, 0, 0], ["Se", "8i", 0.2077, 0.2077, 0.1098]], "relaxed_in": "r²SCAN+rVV10", "before_relaxation": {"source": "a calculated one from the Alexandria database", "space_group": "I-42m", "cell": {"a": 7.524, "c": 14.785}, "sites": [["Cs", "8i", 0.1965, 0.1965, 0.3561], ["U", "2a", 0, 0, 0], ["Se", "8i", 0.2046, 0.2046, 0.108]]}}, "values": {"formation_energy_eV_per_atom": -1.406, "energy_above_hull_meV_per_atom": 72, "cohesive_energy_eV_per_atom": 3.62, "band_gap_eV": 0.96, "gap_is_direct": false, "least_direct_gap_eV": 0.98, "density_g_per_cm3": 4.58, "volume_Å3_per_atom": 43.76, "magnetic_order": "ferromagnetic", "kind_of_order_is_decided_in_this_method": false, "net_moment_μB_per_formula_unit": 2.0, "formation_energy_with_spin_orbit_eV_per_atom": -1.409, "band_gap_with_spin_orbit_eV": 0.81, "dimensions_of_bonding": 3, "is_polar": false, "nearest_neighbours_Å": {"U–Se": 2.69, "Cs–Se": 3.6}, "neighbours": {"Cs": "6 Se at 3.60 to 3.87 Å and 1 U at 3.80 Å [CsSe₆ octahedron, angles 68 to 111°]", "U": "4 Se at 2.69 Å [USe₄ tetrahedron]", "Se": "1 U at 2.69 Å and 6 Cs at 3.60 to 3.87 Å"}, "lowest_mixture_of_other_formulas": [{"formula": "Cs2USe3", "space_group": "C2/m", "share_of_atoms": 0.667, "formation_energy_eV_per_atom": -1.557, "structure_is_by_analogy": true}, {"formula": "Cs2Se", "space_group": "Pnma", "share_of_atoms": 0.333, "formation_energy_eV_per_atom": -1.319, "structure_is_from": "the Materials Project"}], "energy_above_that_mixture_meV_per_atom": 72}, "notes_on_the_results": {"notes": ["The relaxed crystal is itself among the listed phases, one from Alexandria.", "The magnetic order is undecided, since the lowest states are too close to rank with confidence.", "The band gap is indirect, from the zone-boundary point k = (0, 0, 1) to the zone-boundary point k = (0.5, 0.5, 0). Both edges of the gap belong to the majority spin. The least direct gap within one spin lies at the zone-boundary point k = (0.5, 0, 0.5). r²SCAN puts the filled 5f levels of uranium too high and the empty ones too low, so the real gap may be much wider than r²SCAN's. Here k is in the reciprocal axes of the conventional cell."]}, "run_times": {"relaxation_and_ground_state": ["The learned potential PET-OMat, first guess at the structure, which DFT may not use (9 atoms): 11 s on 4 vCPUs (Intel Xeon).", "r²SCAN+rVV10 single point, 4 runs (9 atoms, spin-polarised): from 66 s (75 k-points, light settings) to 2.5 min (3×3×3 k-mesh) on 4 vCPUs (Intel Xeon), summing to 7.3 min.", "r²SCAN+rVV10 single point, 3 runs (spin-polarised, light settings): from 14 s (9 atoms, 147 k-points) to 37 s (18 atoms, 64 k-points) on 16 vCPUs (AMD EPYC), summing to 79 s.", "r²SCAN+rVV10 relaxation, 5 runs (spin-polarised): from 48 s (9 atoms, 4×4×4 k-mesh, 2 steps) to 6.1 min (18 atoms, 60 k-points, 3 steps) on 16 vCPUs, summing to 17 min.", "r²SCAN+rVV10 single point, 3 runs (9 atoms, light settings): from 32 s (147 k-points) to 64 s (4×4×4 k-mesh, spin-polarised) on 4 vCPUs (Intel Xeon), summing to 2.6 min.", "r²SCAN+rVV10 single point, 6 runs (spin-polarised): from 11 s (9 atoms, 5×5×5 k-mesh) to 82 s (18 atoms, 75 k-points) on 16 vCPUs, summing to 2.8 min.", "r²SCAN+rVV10 single point with band energies, 3 runs (9 atoms, spin-polarised): from 18 s (32 k-points, bands at 14 k-points) to 22 s (5×5×5 k-mesh, bands at 34 k-points) on 16 vCPUs, summing to 61 s.", "r²SCAN+rVV10+SOC single point with band energies, 2 runs (9 atoms, 32 k-points): 43 s (bands at 14 k-points) and 1.8 min (with a search for the band edges over many further k-points) on 16 vCPUs (Intel Xeon).", "Together these used 7.2 vCPU-hours."]}}